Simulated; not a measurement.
{"formula": "SrPt2Al", "space_group": "R-3m", "property": "surface energy and work function", "of": {"face": "(1 0 -1 1)", "termination": "half a plane of Sr, with Pt at 0.39 Å beneath it as cut"}, "method": {"name": "r²SCAN on a slab", "program": "dft", "known_error": "In our r²SCAN tests, work functions were 0.2 eV too low on average and up to 0.7 (37 faces of 16 crystals), and five elements' mean surface energies within 21% of measurement; compounds' are untested."}, "notes": ["The surface stress is rough: in our test on one face of a metal, it went from 0.8 to 1.9 N/m with the mesh and the thickness.", "The cut leaves half of one plane on each side, and a face that ends in a whole plane can have very different values.", "The cut breaks 25.4 Sr–Pt (3.21 to 3.45 Å), 10.6 Sr–Al (3.31 to 3.37 Å), 8.5 Pt–Pt (2.87 Å), 6.4 Sr–Sr (3.38 to 3.56 Å) and 4.2 Pt–Al (2.53 Å) bonds per nm², for the two new faces together.", "The slab is bare and stoichiometric. A learned potential (PET-OMat) chose its cut and starting positions, from which r²SCAN relaxed it. A reconstruction may have been missed, and no other thickness was tried.", "The values leave out spin–orbit coupling."], "structure": {"cell": {"a": 5.726, "c": 24.248}, "sites": [["Sr", "3a", 0, 0, 0], ["Sr", "6c", 0, 0, 0.1395], ["Pt", "18h", 0.1661, 0.8339, 0.4127], ["Al", "3b", 0, 0, 0.5], ["Al", "6c", 0, 0, 0.3329]], "relaxed_in": "r²SCAN", "starting_structure": "a guess, made by putting other elements into another crystal's structure, and relaxing or resizing it with learned potentials", "slab": {"atoms": 72, "thickness_A": 14.6, "surface_cell": {"a": 8.73, "b": 11.45, "gamma": 70.9}}}, "values": {"surface_energy_J_per_m2": 1.16, "work_function_eV": 2.82, "tensile_surface_stress_averaged_over_directions_N_per_m": 1.9, "outer_atoms_move_out_from_slab_middle_A": {"Sr": -0.18}}, "ground_state": {"method": "r²SCAN", "program": "dft", "energy_above_hull_meV_per_atom": 6, "magnetic_order": "none"}, "notes_on_the_results": {"notes": ["Another cut of this face gives 1.22 J/m², as the mean of its two sides."]}, "run_times": {"this_property": ["The learned potential PET-OMat, first guess at the structure, which DFT may not use (12 atoms): 7 s on 4 vCPUs (Intel Xeon).", "The learned potential PET-OMat, screening and relaxations of candidate slabs, 3 runs (at most 112 atoms): from 45 s (1 face) to 3.3 min (13 faces) on 16 vCPUs, summing to 5.6 min.", "r²SCAN relaxation in a fixed cell, 5 runs (cell with vacuum): from 32 s (24 atoms, 49 k-points, 4 steps) to 3.5 min (72 atoms, 20 k-points, 6 steps) on 16 vCPUs, summing to 8.4 min.", "r²SCAN single point, 10 runs: from 24 s (12 atoms, 900 k-points) to 4.6 min (48 atoms, 60 k-points, cell with vacuum) on 16 vCPUs, summing to 20 min.", "Together these used 9.1 vCPU-hours.", "These runs were for 5 cuts of its faces together."]}}